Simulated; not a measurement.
{"formula": "DyHoCBr2", "space_group": "P3m1", "property": "effective masses", "method": {"name": "r²SCAN+rVV10 without spin–orbit coupling or phonons, as the bare bands' conductivity masses, averaged over each edge's carriers at 300 K", "program": "Our DFT code and BoltzTraP2 26.3.1", "known_error": "We have no test with 4f electrons in the core, and in our tests against HSE06 with spin–orbit coupling, r²SCAN's mean masses were 8% off for the electrons of 12 semiconductors and 13% off for the holes of nine, which were mostly too light."}, "notes": ["A carrier's mass is the harmonic mean over directions.", "The distance to the next band is the least at one k-point, among the states within 0.1 eV of the edge.", "Real 4f levels, which are left out, can lie within the gap, and then take the place of a band edge.", "Spin–orbit coupling splits a degenerate valence top, and can make the holes' density-of-states mass lighter.", "The remaining notes are on the crystal's structure and ground state.", "Dy and Ho are calculated as trivalent, with their 4f electrons held in the core, so those moments and levels are left out. Their PAW files are pslibrary's, regenerated with an added f projector that was set by agreement with VASP.", "Dy is really divalent in salts such as its diiodide, but is held trivalent here. So this crystal may really lie above a mixture that holds Dy²⁺."], "caution": "The crystal's structure or ground state is in some doubt; see the notes after the results.", "values": {"electron_mass_mₑ": 0.48, "electron_masses_by_direction_mₑ": {"in the ab plane": 0.34, "along c": 2.4}, "electron_density_of_states_mass_mₑ": 1.5, "effective_density_of_conduction_states_at_300_K_per_cm3": 4.8e+19, "conduction_bottom_at": "M", "distance_to_the_next_conduction_band_eV": 3.43, "hole_mass_mₑ": 1.6, "hole_masses_by_direction_mₑ": {"in the ab plane": 1.1, "along c": 22}, "hole_density_of_states_mass_mₑ": 5.5, "effective_density_of_valence_states_at_300_K_per_cm3": 3.2e+20, "valence_top_at": "Γ", "distance_to_the_next_valence_band_eV": 0.0}, "structure": {"cell": {"a": 3.726, "c": 9.698}, "sites": [["Dy", "1a", 0, 0, 0], ["Ho", "1b", "1/3", "2/3", 0.2729], ["C", "1c", "2/3", "1/3", 0.1372], ["Br", "1a", 0, 0, 0.4693], ["Br", "1b", "1/3", "2/3", 0.8017]], "relaxed_in": "r²SCAN+rVV10", "starting_structure": "a calculated one from the Open Quantum Materials Database"}, "ground_state": {"method": "r²SCAN+rVV10", "program": "our DFT code", "energy_above_hull_meV_per_atom": 0, "magnetic_order_without_4f_moments": "none"}, "notes_on_the_results": {"notes": ["Two bands meet at the valence top, to within 5 meV.", "The remaining notes are on the crystal's structure and ground state.", "At its size, the gap in r²SCAN+rVV10 is typically 20 to 40% too narrow, by our tests, and can be under half the real one."]}, "run_times": {"this_property": ["Our DFT code, r²SCAN+rVV10 single point with band energies, 3 runs (5 atoms, 72 k-points): from 13 s (bands at 68 k-points) to 21 s (bands at 247 k-points) on 4 vCPUs (Intel Xeon), summing to 52 s.", "Our DFT code, r²SCAN+rVV10 single point with band energies, 2 runs (5 atoms, 72 k-points, bands at 320 k-points): 8 to 12 s each on 16 vCPUs (Intel Xeon).", "BoltzTraP2, band interpolation and Boltzmann transport (5 atoms, 3 bands, 543 irreducible k-points): 9 s on 4 vCPUs (AMD EPYC).", "Together these used 9.4 vCPU-minutes."]}}